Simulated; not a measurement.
{"formula": "Rb3U3Ge2O13", "space_group": "P-62c", "property": "electronic permittivity and Born charges", "method": {"name": "HSE06 perturbation theory, with the ions held, on the structure from r²SCAN+U (U = 1 eV on uranium), in its magnetic order and averaged over that order's domains", "program": "dft", "known_error": "In our tests of HSE06 on 15 magnetic insulators, beside four in which it gave no value or didn't finish, the electronic permittivity was typically 6% from the measured one, and no crystal's mean error was much over 10%, except in two compounds of Eu, whose values were 20 and 51% too high."}, "notes": ["The indices and the reflectance, at normal incidence, hold well below the gap and above the vibrations, and the polarisability is by Clausius and Mossotti's relation. A single permittivity is a mean over directions, and the single index and the reflectance follow from the mean electronic permittivity. The principal indices are listed lowest first, and the birefringence is their spread.", "Tensors have x along a and y in the plane of a and b, and a Born tensor is that of the atom at its site's listed position, with a row for each direction of the field. An element's sites are numbered in the structure's order.", "The structure's stability wasn't tested in HSE06.", "The values leave out spin–orbit coupling.", "The remaining notes are on the crystal's structure and ground state.", "The ground state's moments on uranium are the spins alone, without the orbital moments that spin–orbit coupling brings. The real moments on uranium, and their order, may be quite different, or they may vanish.", "In our tests on UO₂, CeO₂ and CeF₃, the gap in r²SCAN+U was about 1 to 3 eV too narrow (against the measured gaps in Chen and Kaltsoyannis, J. Phys. Chem. C 126, 11426, 2022; Lukens et al., Chemical Science, 2023; and Itoh et al., Journal of Luminescence, 2009).", "With spin–orbit coupling a gap in r²SCAN+U is usually too narrow, so it needn't be nearer the real one than the gap without.", "r²SCAN+U can choose the wrong magnetic order, or give one to a crystal that really has none."], "caution": "The crystal's structure or ground state is in some doubt; see the notes after the results.", "values": {"electronic_permittivity": 3.53, "refractive_index": 1.88, "principal_refractive_indices": [1.856, 1.856, 1.926], "birefringence": 0.07, "reflectance_below_the_gap": 0.093, "electronic_polarisability_Å3_per_formula_unit": 38.8, "electronic_permittivity_tensor": [[3.45, 0, 0], [0, 3.45, 0], [0, 0, 3.71]], "born_charges_e": [{"site": "Rb", "mean": 1.27, "tensor": [[1.49, 0.01, 0], [0.01, 1.1, 0], [0, 0, 1.24]]}, {"site": "U", "mean": 6.52, "tensor": [[6.36, 0, 0], [0, 5.73, 0.2], [0, -0.41, 7.48]]}, {"site": "Ge", "mean": 3.9, "tensor": [[4.13, 0.37, 0], [-0.37, 4.13, 0], [0, 0, 3.45]]}, {"site": "O1", "mean": -2.06, "tensor": [[-1.4, -0.08, 0], [0.08, -1.4, 0], [0, 0, -3.39]]}, {"site": "O2", "mean": -2.36, "tensor": [[-1.26, 0, 0], [0, -4.82, -0.03], [0, 0, -1.0]]}, {"site": "O3", "mean": -2.72, "tensor": [[-0.87, 0, 0], [0, -0.91, 0], [0, 0, -6.4]]}, {"site": "O4", "mean": -2.31, "tensor": [[-4.09, 0.62, 0.16], [0.92, -1.6, -0.02], [0.35, -0.04, -1.25]]}]}, "structure": {"cell": {"a": 9.844, "c": 8.46}, "sites": [["Rb", "6h", 0.4159, 0.028, 0.25], ["U", "6g", 0.7615, 0, 0], ["Ge", "4f", "1/3", "2/3", 0.043], ["O", "2c", "1/3", "2/3", 0.25], ["O", "6g", 0.1852, 0, 0], ["O", "6h", 0.0127, 0.7596, 0.25], ["O", "12i", 0.1776, 0.6875, 0.5222]], "relaxed_in": "r²SCAN+U (U = 1 eV on uranium)", "starting_structure": "a measured one from the Crystallography Open Database"}, "ground_state": {"method": "r²SCAN+U", "program": "dft", "energy_above_hull_meV_per_atom": 0, "magnetic_order": "antiferromagnetic"}, "notes_on_the_results": {"notes": ["The remaining notes are on the crystal's structure and ground state.", "The ground state's band edges weren't searched for again with spin–orbit coupling, so its gap with that may be too wide."]}, "run_times": {"this_property": ["HSE06 single point (42 atoms, 12 k-points, spin-polarised): 21 min on 16 vCPUs (Intel Xeon).", "HSE06 DFPT permittivity and Born charges with their ground state (42 atoms, 12 k-points, spin-polarised): 74 min on 32 vCPUs (Intel Xeon).", "Together these used 45 vCPU-hours."]}}